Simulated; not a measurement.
{"formula": "CsBr3", "space_group": "Pnma", "property": "refractive index and optical absorption", "method": {"name": "r²SCAN+rVV10 by independent particles, moved to HSE06's gap, without excitons, local fields, phonons or spin–orbit coupling", "program": "dft", "known_error": "In our tests on 54 crystals with direct gaps over 1.2 eV, it missed the refractive index measured below the gap by 3% on average, while Abbe numbers were about a quarter too high, and absorption near the edge was often only half the measured."}, "notes": ["Local fields, which are strong in a molecule or a molecular ion, would lower the index most along its bonds, and can halve the birefringence.", "The onsets share the error of HSE06's gap. In our tests on 150 semiconductors to which it gave 1 to 4 eV, HSE06 missed the measured gap by 0.3 eV on average, and was up to about 1 eV too narrow in ionic ones.", "Coordinates of k are in the reciprocal axes of the conventional cell.", "The remaining notes are on the crystal's structure and ground state.", "The gap of a halide in r²SCAN+rVV10 is typically 25 to 35% too narrow, by our tests."], "caution": "Some of these results are doubtful; see the notes after them.", "structure": {"cell": {"a": 9.818, "b": 6.451, "c": 9.57}, "sites": [["Cs", "4c", 0.1837, 0.25, 0.0406], ["Br", "4c", 0.1206, 0.25, 0.5604], ["Br", "4c", 0.3237, 0.25, 0.3778], ["Br", "4c", 0.4361, 0.25, 0.7593]], "relaxed_in": "r²SCAN+rVV10", "starting_structure": "a calculated one from the Materials Project"}, "values": {"refractive_index_at_long_wavelengths": 2.03, "electronic_permittivity": 4.14, "refractive_index_at_589_nm": 2.18, "refractive_index_at_589_nm_by_polarisation": {"along a": 2.45, "along b": 1.67, "along c": 2.33}, "birefringence_at_long_wavelengths": 0.602, "birefringence_at_589_nm": 0.785, "abbe_number": 8.8, "onset_of_direct_absorption_at_1_per_μm_eV": 3.36, "onset_above_band_gap_eV": 0.09, "onset_of_direct_absorption_at_10_per_μm_eV": 3.43, "direct_absorption_at_589_nm_per_μm": 0, "efficiency_of_an_ideal_solar_cell_0.5_μm_thick_by_direct_absorption_percent": 1.9}, "ground_state": {"method": "r²SCAN+rVV10", "program": "dft", "energy_above_hull_meV_per_atom": 0, "magnetic_order": "none"}, "notes_on_the_results": {"notes": ["Every transition is moved up by 0.85 eV, which makes the least direct gap 3.36 eV, as in HSE06. The band gap in HSE06 is 3.27 eV, and without phonons nothing is absorbed between the two.", "The transition across r²SCAN+rVV10's least direct gap, at a point near k = (0, 0.43, 0), is weak: its Kane energy 2|p|²/m is 0.04 eV, as a mean over polarisations (0.13 along a, 0.00 along b and 0.00 along c). Several states lie at each end, and the Kane energy is summed over those at one end. The first transition at that point whose mean Kane energy is 1 eV or more lies 0.74 eV higher. But absorption is strong just above that gap, so the transition across the least direct gap doesn't describe the edge.", "Some polarisation reaches 1 per μm at 3.36 eV, and at 3.64 eV all of them do, a spread of 0.28 eV. By axis, it is first reached at 3.36 eV along a, 3.64 eV along b and 3.39 eV along c.", "Up to 10 eV, the mean ε₂, smoothed, has a peak of 24 at 4.2 eV.", "Spin–orbit coupling, which is left out, narrows the band gap by 0.08 eV, and may move the onsets by as much."]}, "run_times": {"this_property": ["HSE06 single point with band energies (16 atoms, 16 k-points, bands at 2 k-points): 25 s on 32 vCPUs (AMD EPYC).", "r²SCAN+rVV10 single point with independent-particle optics, 2 runs (16 atoms, 24 k-points): 39 s (1 k-point for the optics, 41 empty bands) and 9.8 min (102 empty bands) on 4 vCPUs (AMD EPYC).", "Together these used 55 vCPU-minutes."]}}